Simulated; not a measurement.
{"formula": "CsKMg2P2", "space_group": "P4mm", "property": "Bader charges", "method": {"name": "r²SCAN+rVV10, with Bader's analysis of the density", "program": "our DFT code", "known_error": "In our tests on over 100 crystals, our DFT code's and VASP's mean charges of an element differed by 0.01 e in the median, and by about 0.3 e at most, in perchlorates, where our DFT code's match a calculation with all the electrons."}, "notes": ["A Bader charge is not an oxidation state: in a salt it's usually smaller, and in an alloy it also counts how the atoms share the space.", "Our own script averages the atoms' charges, and gives any maximum of the density on a bond between two like atoms of a non-metal or metalloid to those atoms.", "The remaining notes are on the crystal's structure and ground state.", "The gap in r²SCAN+rVV10 is typically 20 to 30% too narrow, by our tests."], "structure": {"cell": {"a": 4.46, "c": 8.117}, "sites": [["Cs", "1a", 0, 0, 0], ["K", "1b", 0.5, 0.5, 0.2922], ["Mg", "2c", 0.5, 0, 0.6261], ["P", "1a", 0, 0, 0.4525], ["P", "1b", 0.5, 0.5, 0.7949]], "relaxed_in": "r²SCAN+rVV10", "starting_structure": "a calculated one from the Open Quantum Materials Database"}, "values": {"mean_charges_e": {"Cs": 0.67, "K": 0.76, "Mg": 1.6, "P": -2.31}, "mean_basin_volumes_Å3": {"Cs": 38.6, "K": 23.0, "Mg": 6.6, "P": 43.4}}, "ground_state": {"method": "r²SCAN+rVV10", "program": "our DFT code", "energy_above_hull_meV_per_atom": 16, "magnetic_order": "none"}, "run_times": {"this_property": ["Our DFT code, r²SCAN+rVV10 single point with Bader charges (6 atoms, 216 k-points): 13 s on 4 vCPUs (Intel Xeon)."]}}